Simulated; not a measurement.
{"formula": "Ba4Te3S", "space_group": "Pmmm", "property": "spontaneous polarisation and its reversal", "method": {"name": "the symmetry of the structure as r²SCAN+rVV10 relaxed it, within 0.03 Å", "program": "dft", "known_error": "A shallow polar well can be lost in this method, as that of SbSI, a real ferroelectric, was in our tests."}, "notes": ["The values leave out spin–orbit coupling.", "The remaining notes are on the crystal's structure and ground state.", "The gap in r²SCAN+rVV10 is typically 20 to 30% too narrow, by our tests.", "With spin–orbit coupling a gap in r²SCAN+rVV10 is usually too narrow, so it needn't be nearer the real one than the gap without."], "structure": {"cell": {"a": 4.831, "b": 6.895, "c": 9.742}, "sites": [["Ba", "1a", 0, 0, 0], ["Ba", "1c", 0, 0, 0.5], ["Ba", "2t", 0.5, 0.5, 0.2701], ["Te", "1e", 0, 0.5, 0], ["Te", "2s", 0.5, 0, 0.2527], ["S", "1g", 0, 0.5, 0.5]], "relaxed_in": "r²SCAN+rVV10", "starting_structure": "a calculated one from the Open Quantum Materials Database"}, "values": {"spontaneous_polarisation_μC_per_cm2": 0}, "ground_state": {"method": "r²SCAN+rVV10", "program": "dft", "energy_above_hull_meV_per_atom": 41, "magnetic_order": "none"}, "notes_on_the_results": {"notes": ["The polar starting structure relaxes into one that isn't polar, and so has nothing to reverse.", "The remaining notes are on the crystal's structure and ground state.", "The crystal's relaxation began in space group Pmm2 with 8 atoms in the primitive cell, and ended within 0.03 Å of the higher symmetry of space group Pmmm.", "Another structure of this formula, one from Alexandria in space group P2/c, lies 9 meV per atom below the crystal."]}}